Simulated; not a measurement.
{"formula": "Cd2TeSe", "space_group": "R3m", "property": "surface energy and band edges", "of": {"face": "(0 1 -1 8)", "terminations": ["Cd2TeSe, with Cd2TeSe at 2.23 Å beneath it as cut", "Cd2TeSe, with Cd2TeSe at 2.23 Å beneath it as cut"]}, "method": {"name": "r²SCAN+rVV10 on a slab, with HSE06 for the band edges that are marked so", "program": "our DFT code", "known_error": "In our tests on ten faces, ionisation energies were on average 0.4 eV off in HSE06 and 0.8 in r²SCAN, and up to 1.1 and 1.7 too low (MgO), and seven faces' affinities 0.3 and 0.4 eV off on average, and up to 0.9 and 1.2; the surface energy is untested."}, "notes": ["The cut breaks 3.6 Cd–Se (2.64 to 2.69 Å) and 3.6 Cd–Te (2.78 to 2.82 Å) bonds per nm², for the two new faces together.", "The slab's two sides end in the same planes, but their atoms may lie differently, so its energy and stress are their means, and any pair of numbers has one for each.", "The slab is bare and stoichiometric. A learned potential (PET-OMat) chose its cut and starting positions, from which r²SCAN+rVV10 relaxed it, with its middle held. A reconstruction may have been missed.", "The remaining notes are on the crystal's structure and ground state.", "Without spin–orbit coupling, a narrow gap in r²SCAN+rVV10 of a compound of Sb, Te, Hg or Tl can be too wide as well as too narrow.", "With spin–orbit coupling a gap in r²SCAN+rVV10 is usually too narrow, so it needn't be nearer the real one than the gap without."], "structure": {"cell": {"a": 4.462, "c": 21.862}, "sites": [["Cd", "3a", 0, 0, 0], ["Cd", "3a", 0, 0, 0.4894], ["Te", "3a", 0, 0, 0.6184], ["Se", "3a", 0, 0, 0.1207]], "relaxed_in": "r²SCAN+rVV10", "starting_structure": "a calculated one from the Alexandria database", "slab": {"atoms": 40, "thickness_A": 22.3, "surface_cell": {"a": 4.46, "b": 12.62, "gamma": 90.0}}}, "values": {"mean_surface_energy_J_per_m2": 0.39, "ionisation_energy_eV": [5.49, 5.46], "electron_affinity_eV": [4.87, 4.83], "ionisation_energy_hse06_eV": [5.72, 5.69], "electron_affinity_hse06_eV": [4.67, 4.63], "mean_tensile_surface_stress_averaged_over_directions_N_per_m": 0.3, "outer_atoms_move_out_from_slab_middle_A": [{"Cd": {"least": -0.71, "greatest": -0.48}, "Te": 0.34, "Se": 0.04}, {"Cd": {"least": -0.65, "greatest": -0.53}, "Te": 0.34, "Se": 0.03}]}, "ground_state": {"method": "r²SCAN+rVV10", "program": "our DFT code", "energy_above_hull_meV_per_atom": 19, "magnetic_order": "none"}, "repeats": [{"of": "a slab", "report": ["VASP repeated this slab, with its atoms where our DFT code left them. Its figures, with our DFT code's in brackets, are: surface energy 0.38 J/m² (0.39 J/m²); surface stress 0.4 N/m (0.3 N/m); ionisation energy 5.48 and 5.45 eV (5.49 and 5.46 eV); electron affinity 4.88 and 4.84 eV (4.87 and 4.83 eV).", "Its runs were for 2 slabs together."]}], "notes_on_the_results": {"notes": ["The values leave out spin–orbit coupling, which takes the crystal's gap from 0.62 to 0.37 eV, and can move both band edges."]}, "run_times": {"this_property": ["The learned potential PET-OMat, first guess at the structure, which DFT may not use (4 atoms): 10 s on 4 vCPUs (Intel Xeon).", "The learned potential PET-OMat, screening and relaxations of candidate slabs, 4 runs (at most 128 atoms): from 48 s (1 face) to 5.7 min (12 faces) on 16 vCPUs, summing to 8.9 min.", "Our DFT code, r²SCAN+rVV10 relaxation in a fixed cell, 4 runs (cell with vacuum): from 47 s (28 atoms, 9 k-points, 4 steps) to 75 s (40 atoms, 9 k-points, 5 steps) on 16 vCPUs (AMD EPYC), summing to 3.9 min.", "Our DFT code, r²SCAN+rVV10 single point, 15 runs (cell with vacuum): from 21 s (28 atoms, 9 k-points) to 4.0 min (40 atoms, 52 k-points) on 16 vCPUs (AMD EPYC), summing to 21 min.", "Our DFT code, r²SCAN+rVV10 single point, 6 runs (4 atoms): from 15 s (256 k-points) to 2.2 min (1,794 k-points) on 4 vCPUs (AMD EPYC), summing to 5.2 min.", "Our DFT code, r²SCAN+rVV10 single point with band energies, 2 runs (40 atoms, cell with vacuum): 98 s (16 k-points, bands at 20 k-points) and 1.9 min (21 k-points, bands at 21 k-points) on 16 vCPUs (AMD EPYC).", "Our DFT code, r²SCAN+rVV10 single point with band energies, 2 runs (4 atoms, bands at 1 k-point): 6 s (108 k-points) and 7 s (196 k-points) on 4 vCPUs (AMD EPYC).", "Our DFT code, HSE06 single point (4 atoms, 108 k-points): 11 s on 16 vCPUs (AMD EPYC).", "Our DFT code, HSE06 single point, 2 runs (28 atoms, cell with vacuum): 19 min (9 k-points) and 19 min (8 k-points) on 16 vCPUs (AMD EPYC).", "Together these used 20 vCPU-hours.", "These runs were for 6 cuts of its faces together."]}}